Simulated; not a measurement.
{"formula": "Ni8Pd", "space_group": "I4/mmm", "property": "surface energy and work function", "of": {"face": "(1 1 0)", "terminations": ["Ni2Pd, with 3 Ni at 1.81 Å beneath it as cut", "3 Ni, with 3 Ni at 1.69 Å beneath it as cut"]}, "method": {"name": "r²SCAN on a slab", "program": "dft", "known_error": "In our r²SCAN tests on four faces of Fe and Ni, work functions were 0.25 to 1.0 eV too low, and Fe's mean surface energy matched measurement; other magnets' are untested."}, "notes": ["The slab was started in the crystal's magnetic order, and no other was tried at the face.", "The surface stress is rough: in our test on one face of a metal, it went from 0.8 to 1.9 N/m with the mesh and the thickness.", "The moments are sizes, for each element's outermost atoms, however deep those lie. Each is within a sphere whose radius is about 0.4 of its atom's shortest bond, so a change in that bond at the face changes the value by that alone.", "The cut breaks 42.7 Ni–Ni (2.46 to 2.59 Å) and 21.3 Ni–Pd (2.54 Å) bonds per nm², for the two new faces together.", "The slab's two sides differ, so its energy and stress are their means, and any pair of numbers is in the order of the terminations.", "The slab is bare and stoichiometric. A learned potential (PET-OMat) chose its cut and starting positions, from which r²SCAN relaxed it, with its middle held. A reconstruction may have been missed, and no other thickness was tried.", "The remaining notes are on the crystal's structure and ground state.", "r²SCAN can give a metal moments that are too large, or that the real one lacks, and can choose the wrong order."], "values": {"mean_surface_energy_J_per_m2": 2.26, "work_function_eV": [4.91, 4.93], "mean_tensile_surface_stress_averaged_over_directions_N_per_m": 2.3, "outer_atoms_move_out_from_slab_middle_A": [{"Ni": -0.14, "Pd": 0.1}, {"Ni": -0.05}], "moment_within_spheres_of_topmost_atoms_μB": [{"Ni": 0.89}, {"Ni": 0.88}], "their_moment_within_spheres_in_the_crystal_μB": [{"Ni": 0.84}, {"Ni": 0.85}]}, "structure": {"cell": {"a": 7.509, "c": 3.529}, "sites": [["Ni", "8h", 0.3278, 0.3278, 0], ["Ni", "8i", 0.3384, 0, 0], ["Pd", "2a", 0, 0, 0]], "relaxed_in": "r²SCAN", "starting_structure": "a calculated one from the Alexandria database", "slab": {"atoms": 18, "thickness_A": 10.6, "surface_cell": {"a": 3.53, "b": 5.59, "gamma": 71.6}}}, "ground_state": {"method": "r²SCAN", "program": "dft", "energy_above_hull_meV_per_atom": 23, "magnetic_order": "ferromagnetic"}, "run_times": {"this_property": ["The learned potential PET-OMat, first guess at the structure, which DFT may not use (9 atoms): 9 s on 4 vCPUs (AMD EPYC).", "The learned potential PET-OMat, screening and relaxations of candidate slabs, 3 runs (at most 96 atoms): from 60 s (1 face) to 1.9 min (12 faces) on 16 vCPUs (AMD EPYC), summing to 4.1 min.", "r²SCAN relaxation in a fixed cell (54 atoms, 25 k-points, spin-polarised, cell with vacuum, 4 steps): 6 s on one H100 GPU.", "r²SCAN relaxation in a fixed cell (18 atoms, 121 k-points, spin-polarised, cell with vacuum, 4 steps): 90 s on 16 vCPUs (AMD EPYC).", "r²SCAN single point (54 atoms, 64 k-points, spin-polarised, cell with vacuum): 2.2 min on 16 vCPUs (AMD EPYC 9R45).", "r²SCAN single point, 3 runs (spin-polarised): from 2.0 min (9 atoms, 2,048 k-points) to 6.9 min (18 atoms, 256 k-points, cell with vacuum) on 4 vCPUs, summing to 12 min.", "r²SCAN relaxation in a fixed cell (27 atoms, 55 k-points, spin-polarised, cell with vacuum, 4 steps): 25 s on 16 vCPUs (AMD EPYC).", "r²SCAN single point, 2 runs (spin-polarised): 55 s (27 atoms, 128 k-points, cell with vacuum) and 3.5 min (9 atoms, 2,304 k-points) on 16 vCPUs.", "Together these used 4.2 vCPU-hours and 6 s of an H100.", "These runs were for 3 cuts of its faces together."]}}